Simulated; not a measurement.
{"formula": "Ag3Co(CN)6", "space_group": "P-31m", "property": "surface energy and band edges", "of": {"face": "(0 0 0 1)", "terminations": ["half a plane of Ag, with 3 N at 1.75 Å beneath it as cut", "half a plane of Ag, with 3 N at 1.75 Å beneath it as cut"]}, "method": {"name": "r²SCAN on a slab, with HSE06 for the band edges that are marked so", "program": "dft", "known_error": "In our tests on ten faces, ionisation energies were on average 0.4 eV off in HSE06 and 0.8 in r²SCAN, and up to 1.1 and 1.7 too low (MgO), and seven faces' affinities 0.3 and 0.4 eV off on average, and up to 0.9 and 1.2; the surface energy is untested."}, "notes": ["The band edges are the crystal's own, and leave out the face's states in the gap, which either side may hold.", "The cut leaves half of one plane on each side, and a face that ends in a whole plane can have very different values.", "The cut breaks 7.8 Ag–N (2.03 Å) bonds per nm², for the two new faces together.", "The slab's two sides end in the same planes, but their atoms may lie differently, so its energy and stress are their means, and any pair of numbers has one for each.", "The slab is bare and stoichiometric. A learned potential (PET-OMat) chose its cut and starting positions, from which r²SCAN relaxed it, with its middle held. A reconstruction may have been missed.", "The remaining notes are on the crystal's structure and ground state.", "The gap in r²SCAN is typically 20 to 30% too narrow, by our tests."], "caution": "Some of these results are doubtful; see the notes after them.", "structure": {"cell": {"a": 6.658, "c": 7.411}, "sites": [["Ag", "3f", 0.5, 0, 0], ["Co", "1b", 0, 0, 0.5], ["C", "6k", 0.2218, 0, 0.3462], ["N", "6k", 0.3455, 0, 0.2366]], "relaxed_in": "r²SCAN", "starting_structure": "a calculated one from the Materials Project", "slab": {"atoms": 96, "thickness_A": 22.2, "surface_cell": {"a": 6.66, "b": 11.53, "gamma": 90.0}}}, "values": {"mean_surface_energy_J_per_m2": 0.37, "ionisation_energy_eV": [6.78, 6.78], "electron_affinity_eV": [3.29, 3.29], "ionisation_energy_hse06_eV": [7.51, 7.51], "electron_affinity_hse06_eV": [2.65, 2.65], "filled_surface_states_above_valence_top_eV": 0.15, "mean_tensile_surface_stress_averaged_over_directions_N_per_m": -0.6, "outer_atoms_move_out_from_slab_middle_A": [{"Ag": {"least": -1.73, "greatest": -1.58}}, {"Ag": {"least": -1.73, "greatest": -1.58}}]}, "ground_state": {"method": "r²SCAN", "program": "dft", "energy_above_hull_meV_per_atom": 370, "magnetic_order": "none"}, "notes_on_the_results": {"notes": ["Relaxing moves Ag atoms by up to 3.0 Å, so the values are of a face that has rearranged, and may no longer end as it was cut.", "The band edges in HSE06 rest on its gap for the crystal, of 4.86 eV. If this gap lies between the filled and the empty d levels of Co, HSE06 may overstate it, since in pyrite it sets such levels over 1 eV farther apart than GW does (Zhang and Jiang, 2021, Front. Chem. 9, 747972).", "Another cut of this face gives 0.37 J/m².", "The remaining notes are on the crystal's structure and ground state.", "The crystal's relaxation moved far from the starting structure."]}, "run_times": {"this_property": ["The learned potential PET-OMat, first guess at the structure, which DFT may not use (16 atoms): 10 s on 4 vCPUs (Intel Xeon).", "The learned potential PET-OMat, screening and relaxations of candidate slabs, 4 runs (at most 128 atoms): from 3.5 min (1 face) to 13 min (12 faces) on 16 vCPUs, summing to 27 min.", "r²SCAN relaxation in a fixed cell, 6 runs (cell with vacuum): from 22 s (32 atoms, 9 k-points, 7 steps) to 90 s (64 atoms, 6 k-points, 10 steps) on 16 vCPUs, summing to 6.6 min.", "r²SCAN single point, 20 runs: from 10 s (32 atoms, 32 k-points) to 6.9 min (80 atoms, 54 k-points, cell with vacuum) on 16 vCPUs, summing to 36 min.", "r²SCAN single point, 4 runs: from 17 s (16 atoms, 60 k-points) to 22 s (16 atoms, 72 k-points) on 4 vCPUs (Intel Xeon), summing to 75 s.", "r²SCAN single point with band energies, 3 runs (cell with vacuum): from 82 s (48 atoms, 12 k-points, bands at 20 k-points) to 2.2 min (96 atoms, 8 k-points, bands at 17 k-points) on 16 vCPUs (AMD EPYC), summing to 5.4 min.", "r²SCAN single point with band energies, 2 runs (16 atoms, bands at 1 k-point): 8 s (3×3×3 k-mesh) and 10 s (48 k-points) on 4 vCPUs (Intel Xeon).", "HSE06 single point with band energies (16 atoms, 3×3×3 k-mesh, bands at 2 k-points): 14 s on 16 vCPUs (AMD EPYC).", "HSE06 single point, 3 runs (4 k-points, cell with vacuum): from 19 s (32 atoms) to 3.3 min (64 atoms) on 16 vCPUs, summing to 5.5 min.", "Together these used 22 vCPU-hours.", "These runs were for 6 cuts of its faces together."]}}